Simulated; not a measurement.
{"formula": "CuSb2S4", "space_group": "Fd-3m", "property": "optical response and colour of a metal", "method": {"name": "r²SCAN", "program": "dft", "known_error": "In our tests on 21 metals, its reflectance near 633 nm missed the measured one by 4 percentage points in the median, but by 19 to 28 in copper, TiN and AuAl₂, and in an earlier test by 38 in VN."}, "notes": ["The spectrum is that of independent particles, without local fields or spin–orbit coupling. The free electrons' damping isn't calculated, but taken as 0.1 eV. The transitions between bands are smeared by 0.1 eV, and their lifetimes, which would smooth peaks and dips, are left out.", "A reflectance is a flat surface's at normal incidence, and the colour is that of its mirror reflection in daylight. They and ε are means over polarisations. The film is free-standing and has that mean ε, and the sunlight is AM1.5G. The sphere is far smaller than the wavelength, and a value for a range is a mean over photon energy. The dip is the lowest clear local minimum from 390 to 750 nm, and its place is only rough.", "The lowest plasmon is taken as the first energy at which ε₁ rises through zero with an ε₂ under 2, or under 5 if that zero is sharp. The strongest peak of energy loss can lie far higher. Over 8 eV ε₁ often grazes zero, so the plasmon can be many eV wide, and another zero could have counted. Its energy hasn't been tested against measurement."], "structure": {"origin_choice": 2, "cell": {"a": 10.76}, "sites": [["Cu", "8a", 0.125, 0.125, 0.125], ["Sb", "16d", 0.5, 0.5, 0.5], ["S", "32e", 0.2474, 0.2474, 0.2474]], "relaxed_in": "r²SCAN", "starting_structure": "a calculated one from the Alexandria database"}, "values": {"unscreened_plasma_energy_of_free_electrons_eV": 1.8, "lowest_plasmon_eV": 17.78, "interband_onset_eV": null, "reflectance_percent": {"450 nm": 47, "550 nm": 42, "633 nm": 37, "650 nm": 36}, "permittivity_at_633_nm": {"ε1": 15, "ε2": 5.2}, "dip_in_reflectance": {"wavelength_nm": 510, "reflectance_percent": 37}, "interband_ε2": {"0.5 eV": 15, "0.75 eV": 9.2, "1 eV": 4.7, "1.25 eV": 2.9, "1.5 eV": 2.7, "2 eV": 5.5, "3 eV": 17, "5 eV": 9.0}, "colour_CIELAB": {"L*": 70, "a*": 2, "b*": -6, "C*": 6}, "sunlight_absorbed_by_an_opaque_piece_percent": 63, "daylight_through_a_10_nm_film_percent": 35, "absorption_of_a_small_sphere_in_water_um2_per_um3": {"400 to 700 nm": 6.3, "700 to 1350 nm": 2.9}, "mean_interband_ε2_from_800_to_2500_nm": 6.0}, "ground_state": {"method": "r²SCAN", "program": "dft", "energy_above_hull_meV_per_atom": 78, "magnetic_order": "none"}, "notes_on_the_results": {"notes": ["The mean ε₁ first rises through zero at 0.69 eV, but with an ε₂ of 11 that is too damped to count as a plasmon. The lowest zero that is sharp, or has little loss, is the plasmon at 17.78 eV.", "Up to 8 eV, the mean ε₂ of the transitions between bands has a local peak of 18 at 2.9 eV. It is already over 1 at 0.3 eV, the lowest energy that is looked at, so no onset is given. A clear window, in which it stays under 1 just above the plasmon, is looked for only where the plasmon lies under 5 eV.", "Between 0.5 and 5 eV, a small sphere of it in water absorbs with its most prominent peak at 0.82 eV, where its cross-section for each volume is 7.5 μm² per μm³ and ε is 1.9 + 8.0i. By 5 eV that cross-section has risen further, to 60. The sphere's plasmon needs ε₁ near −3.5 and a small ε₂."]}, "run_times": {"this_property": ["r²SCAN single point with independent-particle optics (14 atoms, 6×6×6 k-mesh, 162 bands, k·p interpolation between the k-points): 52 s on 4 vCPUs (AMD EPYC)."]}}